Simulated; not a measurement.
{"formula": "HgCrO4", "space_group": "P2_1/c", "property": "spin–orbit splittings at the band edges", "method": {"name": "r²SCAN with spin–orbit coupling", "program": "dft", "known_error": "In our tests on 11 semiconductors with no atom heavier than tellurium, r²SCAN's split-off energies were typically 5% under the measured ones (in Carrier and Wei, arXiv:cond-mat/0403409), while its gaps are usually too narrow, and its spin splittings have had only one test against measurement (Sakano et al., arXiv:1205.3005)."}, "notes": ["The bands, and so the gap, were made self-consistent with spin–orbit coupling, with no atom moved.", "The crystal has an inversion, which with time reversal keeps every level twofold, so no band's spins are split.", "Coordinates of k are in the reciprocal axes of the conventional cell.", "The remaining notes are on the crystal's structure and ground state.", "The gap in r²SCAN is typically 20 to 30% too narrow, by our tests."], "values": {"r²SCAN_gap_without_the_coupling_eV": 2.01, "r²SCAN_gap_with_the_coupling_eV": 1.95, "valence_top_at": "near k = (0.48, 0, −0.21)", "conduction_bottom_at": "zone-boundary point k = (0.5, 0, 0)", "valence_spin_splitting_meV": 0, "valence_spin_splitting_coefficient_α_eV_Å": 0, "conduction_spin_splitting_meV": 0, "conduction_spin_splitting_coefficient_α_eV_Å": 0}, "structure": {"cell": {"a": 5.502, "b": 8.553, "c": 8.868, "beta": 123.84}, "sites": [["Hg", "4e", 0.0898, 0.0376, 0.3372], ["Cr", "4e", 0.386, 0.6885, 0.6628], ["O", "4e", 0.1991, 0.6417, 0.1083], ["O", "4e", 0.2294, 0.5723, 0.4929], ["O", "4e", 0.2819, 0.2212, 0.7782], ["O", "4e", 0.4003, 0.6089, 0.841]], "relaxed_in": "r²SCAN", "starting_structure": "a calculated one from the Materials Project"}, "ground_state": {"method": "r²SCAN", "program": "dft", "energy_above_hull_meV_per_atom": 0, "magnetic_order": "none"}, "notes_on_the_results": {"notes": ["Without the coupling, neither edge is a threefold level that lies clear of the other bands, so no split-off energy is given."]}, "run_times": {"this_property": ["r²SCAN+SOC single point with band energies (24 atoms, 36 k-points, with a search for the band edges over many further k-points): 20 s on 16 vCPUs (AMD EPYC)."]}}